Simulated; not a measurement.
{"formula": "CoP3", "space_group": "Im-3", "property": "the band gap in LAK, TASK, mTASK or HLE17, semilocal stand-ins for a hybrid", "method": {"name": "a meta-GGA made for gaps, starting from the crystal as relaxed in r²SCAN", "program": "VASP 6.6.1", "settings": {"functional": "HLE17"}, "run_in": "HLE17", "in_general": "Each meta-GGA is self-consistent on the ground state's structure and magnetic order, without spin–orbit coupling. In our tests against measured gaps, mean errors for s–p semiconductors and wide-gap insulators were: TASK +0.1 and −0.5 eV, mTASK +0.4 and +0.5, LAK −0.2 and −2.4, HLE17 −0.3 and −1.7, and r²SCAN −0.6 and −2.5. All were low for oxides with empty d shells, and TASK averaged −0.7 in oxides and fluorides. VASP gives the levels, and our own scripts find the band edges. Any check in GPAW calls Libxc through a wrapper of our own for LAK and HLE17, and makes some of its PAW files afresh.", "caveats": ["HLE17's authors scaled its exchange and correlation empirically, partly to match semiconductors' measured band gaps, and this crystal may have been among those used."]}, "structure": {"cell": {"a": 7.69}, "sites": [["Co", "8c", 0.25, 0.25, 0.25], ["P", "24g", 0, 0.1455, 0.3479]], "relaxed_in": "r²SCAN", "starting_structure": "a measured one from the Crystallography Open Database"}, "values": {"band_gap_in_HLE17_in_eV": 0, "excess_of_the_least_direct_gap_over_the_band_gap_in_HLE17_in_eV": null}, "notes_on_the_results": {"notes": ["Band gap in HLE17, by VASP, on the structure that r²SCAN gave: none, as the valence and conduction bands overlap, by at least 0.11 eV. The valence bands' top is at Γ, and the conduction bands' bottom at a point near k = (0.27, 0, 0). The bands cross or nearly do, for instance at Γ. It was run without spin, as the ground state has no moments, so a gap that needs moments, as a Mott insulator's does, would be missed. Here k is in the reciprocal axes of the conventional cell.", "Band gap in r²SCAN itself, by our DFT code in the ground state: none, as the valence and conduction bands overlap, by at least 0.07 eV. The valence bands' top is at Γ, and the conduction bands' bottom at a point near k = (0.27, 0, 0)."]}, "run_times": {"this_calculation": ["VASP, HLE17 ground state and band-edge search (16 atoms, 5×5×5 k-mesh): 16 min on 16 vCPUs (AMD EPYC)."]}}